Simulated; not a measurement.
{"formula": "Mo5Fe", "space_group": "Cmmm", "property": "magnetic ground state among collinear orders", "method": {"name": "r²SCAN", "program": "dft", "known_error": "On metals of V to Ni other than oxides and halides in our tests, it told rightly whether a magnet has a net moment or is an antiferromagnet in 82 of 96, made strong magnets' net moments 14% too large on average, and gave moments to 13 of 22 that have no magnetic order. Its competing phases and elements may have used any of our builds. Put on one zero, their energies agreed within 0.13 meV per atom in nine of ten, but about one magnetic run in fifty ended in another state."}, "notes": ["The moments are spins alone, and a site's is that within a sphere whose radius is about 0.4 of its atom's shortest bond.", "A label such as Mo1 counts that element's sites, in the structure's order.", "r²SCAN puts the magnetic metals Cr, Fe and Co too low in energy beside many of their compounds, so one that has been made can seem unstable, most of all where that element is among its competing phases.", "Plain r²SCAN's moments in the antiferromagnetic metals that we tested were about right where the measured ones are large, but 1 to 2 μB too high where those are about 2 μB or less. Plain r²SCAN also gives moments, small or large, to many metals that have no magnetic order."], "caution": "Some of these results are doubtful; see the notes after them.", "structure": {"cell": {"a": 3.149, "b": 13.156, "c": 4.374}, "sites": [["Mo", "2a", 0, 0, 0], ["Mo", "4i", 0, 0.3366, 0], ["Mo", "4j", 0, 0.1654, 0.5], ["Fe", "2c", 0.5, 0, 0.5]], "relaxed_in": "r²SCAN", "starting_structure": "a calculated one from the Alexandria database"}, "values": {"magnetic_order": "antiferromagnetic", "kind_of_order_is_decided_in_this_method": true, "net_moment_μB_per_formula_unit": 0.0, "site_moments_μB": {"Mo1": [0.09, -0.09], "Mo2": [0.11, -0.11], "Mo3": [0.13, -0.13], "Fe": [2.84, -2.84]}, "list_of_orders": [{"order": "the ground state's order (spins opposed in none of the Fe–Fe pairs at 3.14 Å, none at 4.39 Å and all at 6.75 Å)", "energy_meV_per_magnetic_atom": -21}, {"order": "parallel spins", "energy_meV_per_magnetic_atom": 0}, {"order": "spins opposed in all of the Fe–Fe pairs at 3.14 Å, all at 4.39 Å and half at 6.75 Å", "energy_meV_per_magnetic_atom": 1.4}, {"order": "spins opposed in none of the Fe–Fe pairs at 3.14 Å, all at 4.39 Å and all at 6.75 Å", "energy_meV_per_magnetic_atom": 15.0}]}, "ground_state": {"method": "r²SCAN", "program": "dft", "energy_above_hull_meV_per_atom": 99}, "notes_on_the_results": {"notes": ["By their coarse meshes of k-points, the list's energies can be several meV off.", "Spins are parallel out to 6.30 Å, and opposed in all of the Fe–Fe pairs at 6.76 Å and in none at 7.67 Å. The spins form alternating (010) layers, 6.6 Å apart.", "This is the lowest state found from nine collinear starts. The list's distances and energies, per Fe, are from rougher runs with fewer k-points, on the structure relaxed from parallel spins. With the two compared states relaxed and with the full k-points, this state lies 28 meV per Fe below parallel spins. The list leaves out further states, from +24 up."]}}